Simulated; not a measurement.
{"formula": "Sr2FeSbO6", "space_group": "P-1", "property": "electric field gradients and quadrupole couplings", "method": {"name": "r²SCAN+U (U = 2.5 eV on Fe)", "program": "dft", "known_error": "In our tests on 74 crystals, none a known magnet or with a U, 83 quadrupole couplings lay typically 10% from the measured ones, but small ones can be far off, and in four salts with nearly degenerate d orbitals Fe's Mössbauer splittings were mostly 1.6 to 3 times too large."}, "notes": ["The gradients are for atoms at rest. Vzz is the tensor's principal value of largest size. A coupling is the size of eQVzz/h, for the isotope's tabulated quadrupole moment Q (Stone, IAEA, INDC(NDS)-0833, 2021). A site's number counts its element's sites in the structure's order.", "Spin–orbit coupling is left out, which can move the gradients at and beside Sb. In our tests it moved some heavy elements' by next to nothing, and Bi's in Bi₂Se₃ by over half.", "The gradients are those of the magnetic state, whose order, uneven filling of the orbitals or slight distortion can give a site a gradient or an asymmetry that the structure's symmetry forbids. Where it makes a site's atoms differ, the largest is given. An NQR line leaves out the hyperfine field of that order, which would split it.", "The remaining notes are on the crystal's structure and ground state.", "The crystal's structure is within 0.1 Å of space group C2/m.", "In our tests on oxides, the gap in r²SCAN with a U missed measured ones by 0.5 eV on average, and was about as often too wide as too narrow.", "r²SCAN+U can choose the wrong magnetic order, or give one to a crystal that really has none."], "values": {"sites": {"Sr": {"Vzz_1e21_V_per_m2": -2.44, "asymmetry": 0.46, "isotope": "87Sr", "quadrupole_coupling_size_MHz": 18.0, "highest_NQR_line_MHz": 2.95}, "Fe": {"Vzz_1e21_V_per_m2": 0.37, "asymmetry": 0.29}, "Sb": {"Vzz_1e21_V_per_m2": 0.56, "asymmetry": 0.37, "Vzz_axis": "at 37° to its shortest bond (to O)", "isotope": "121Sb", "quadrupole_coupling_size_MHz": 7.32, "highest_NQR_line_MHz": 2.14}, "O1": {"Vzz_1e21_V_per_m2": 9.36, "asymmetry": 0.0, "isotope": "17O", "quadrupole_coupling_size_MHz": 5.79, "highest_NQR_line_MHz": 1.74}, "O2": {"Vzz_1e21_V_per_m2": 9.38, "asymmetry": 0.06, "isotope": "17O", "quadrupole_coupling_size_MHz": 5.81, "highest_NQR_line_MHz": 1.74}, "O3": {"Vzz_1e21_V_per_m2": 9.55, "asymmetry": 0.0, "isotope": "17O", "quadrupole_coupling_size_MHz": 5.91, "highest_NQR_line_MHz": 1.77}}}, "structure": {"cell": {"a": 5.601, "b": 5.602, "c": 5.603, "alpha": 89.69, "beta": 60.04, "gamma": 60.01}, "sites": [["Sr", "2i", 0.4976, 0.7527, 0.2524], ["Fe", "1a", 0, 0, 0], ["Sb", "1g", 0, 0.5, 0.5], ["O", "2i", 0.0017, 0.7751, 0.7185], ["O", "2i", 0.0483, 0.6964, 0.2009], ["O", "2i", 0.4956, 0.2267, 0.2776]], "relaxed_in": "r²SCAN+U (U = 2.5 eV on Fe)", "starting_structure": "a calculated one from the Alexandria database"}, "ground_state": {"method": "r²SCAN+U", "program": "dft", "energy_above_hull_meV_per_atom": 0, "magnetic_order": "antiferromagnetic"}, "notes_on_the_results": {"notes": ["By Löwdin's projections, Sb's p orbital along the axis of Vzz holds 0.59 electrons, and the two across it 0.59 each on average. These counts move charge from anions to cations, so they compare only between sites with like neighbours, and to about 0.03 electron. In our tests an imbalance of under 0.2 electron followed the gradient poorly.", "The remaining notes are on the crystal's structure and ground state.", "The crystal's relaxation began in space group R-3 with 10 atoms in the primitive cell, and didn't keep that symmetry."]}, "run_times": {"this_property": ["r²SCAN+U single point with electric field gradients (20 atoms, 150 k-points, spin-polarised): 35 s on 16 vCPUs (AMD EPYC).", "r²SCAN+U single point (20 atoms, 150 k-points, spin-polarised): 78 s on 16 vCPUs (Intel Xeon).", "Together these used 30 vCPU-minutes."]}}